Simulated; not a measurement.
{"formula": "Na3PuO4(O2)", "space_group": "P2_1/c", "property": "relaxed structure and formation energy", "method": {"name": "r²SCAN", "program": "dft", "known_error": "On compounds of Pa to Cm in our tests, with or without rVV10, it missed over 50 measured formation enthalpies by 0.07 to 0.08 eV per atom and 147 volumes by 2.2% on average."}, "notes": ["A learned potential took the relaxation's first steps, and DFT finished it. No distortion of lower symmetry was looked for, except any that an order of spins or orbitals brings, so the crystal may be unstable against one.", "The values with spin–orbit coupling rest on a further run, with no atom moved and the spins started along c. All the others leave it out. With Pa to Cm we haven't tested the coupling's effect on the formation energy against measurement, and it can differ much between functionals and between programs.", "The hull is built from a list of measured and predicted phases of these elements, in the same method. Most of those were relaxed by a learned potential and then loosely by DFT, which in a few left the potential's cell as it was.", "In our tests the cohesive energies of Th to Cm missed by up to 1 eV per atom.", "The density takes Pu's mass number as 244.", "A label such as Na1 counts that element's sites, in the structure's order.", "The formation energy is relative to bcc Na, distorted δ-Pu (not its usual form, antiferromagnetic in r²SCAN, unlike the real metal) and O₂ molecules.", "Our list of phases has no other structure of this formula, so none was compared.", "A partly filled 5f shell has several states in r²SCAN, and a calculation can end in one that is up to 0.1 eV per atom above the lowest, with another gap and another ranking of the magnetic orders.", "The moments on plutonium are the spins alone, without the orbital moment, which opposes the spin and is usually as large or larger. The real moments on plutonium, and their order, may be quite different, or they may vanish.", "Plutonium has no stable isotope, so this crystal is radioactive.", "Its gap is called direct or indirect in the zone of the magnetic cell, which is twice as large as the crystal's primitive cell and folds its bands. r²SCAN puts the filled 5f levels of plutonium too high and the empty ones too low, so the real gap may be much wider than r²SCAN's, as it was by 1.5 to 2 eV in our tests of three dioxides.", "With spin–orbit coupling a gap in r²SCAN is usually too narrow, so it needn't be nearer the real one than the gap without.", "r²SCAN can choose the wrong magnetic order, or give one to a crystal that really has none."], "caution": "Some of these results are doubtful; see the notes after them.", "values": {"formation_energy_eV_per_atom": -1.958, "energy_above_hull_meV_per_atom": 62, "cohesive_energy_eV_per_atom": 4.31, "band_gap_eV": 1.36, "gap_is_direct": false, "least_direct_gap_eV": 1.44, "density_g_per_cm3": 5.03, "volume_Å3_per_atom": 13.51, "magnetic_order": "antiferromagnetic", "kind_of_order_is_decided_in_this_method": true, "net_moment_μB_per_formula_unit": 0.0, "formation_energy_with_spin_orbit_eV_per_atom": -2.014, "band_gap_with_spin_orbit_eV": 1.15, "dimensions_of_bonding": 3, "is_polar": false, "nearest_neighbours_Å": {"O–O": 1.46, "Pu–O": 1.86, "Na–O": 2.32}, "neighbours": {"Na1": "6 O (2 at 2.35, 2 at 2.51 and 2 at 2.57 Å) [NaO₆ octahedron, angles 72 to 108°]", "Na2": "7 O (6 at 2.32 to 2.45 and 1 at 3.05 Å) [1 more O at 3.40 Å]", "Pu": "6 O (2 at 1.86, 2 at 1.91 and 2 at 2.29 Å) [PuO₆ octahedron, uneven bonds]", "O1": "1 O at 1.46 Å, 1 Pu at 2.29 Å and 3 Na (1 at 2.32, 1 at 2.45 and 1 at 2.51 Å)", "O2": "1 Pu at 1.91 Å and 4 Na (3 at 2.35 to 2.44 and 1 at 3.05 Å)", "O3": "1 Pu at 1.86 Å and 3 Na (1 at 2.34, 1 at 2.44 and 1 at 2.57 Å)"}, "shortest_distances_of_other_pairs_Å": {"Na–Na": 3.22, "Na–Pu": 3.35}, "lowest_mixture_of_other_formulas": [{"formula": "Na2PuO4", "space_group": "Pbam", "share_of_atoms": 0.467, "formation_energy_eV_per_atom": -2.465, "structure_is_by_analogy": true}, {"formula": "Na5PuO6", "space_group": "C2/m", "share_of_atoms": 0.4, "formation_energy_eV_per_atom": -2.166, "structure_is_by_analogy": true}, {"formula": "O2", "space_group": "C2/m", "share_of_atoms": 0.133, "formation_energy_eV_per_atom": -0.028, "structure_is_from": "the Materials Project"}], "energy_above_that_mixture_meV_per_atom": 62}, "structure": {"cell": {"a": 5.305, "b": 6.056, "c": 9.929, "beta": 122.09}, "sites": [["Na", "2a", 0, 0, 0], ["Na", "4e", 0.2468, 0.051, 0.7669], ["Pu", "2d", 0.5, 0, 0.5], ["O", "4e", 0.102, 0.5924, 0.0196], ["O", "4e", 0.2367, 0.0478, 0.2765], ["O", "4e", 0.4555, 0.2032, 0.0326]], "relaxed_in": "r²SCAN", "before_relaxation": {"source": "a calculated one from the Alexandria database", "space_group": "P2_1/c", "cell": {"a": 5.375, "b": 6.169, "c": 10.084, "beta": 122.02}, "sites": [["Na", "2a", 0, 0, 0], ["Na", "4e", 0.2475, 0.0506, 0.7683], ["Pu", "2d", 0.5, 0, 0.5], ["O", "4e", 0.1067, 0.5884, 0.0205], ["O", "4e", 0.2376, 0.0468, 0.2771], ["O", "4e", 0.4555, 0.2034, 0.0321]]}}, "notes_on_the_results": {"notes": ["Through its 6 O, Na1 shares edges with 6 Na, and corners with 2 Na (Na–O–Na 113°) and 6 Pu. Through its 7 O, Na2 shares edges with 5 Na and 3 Pu, and corners with 7 Na and 1 Pu. Through its 6 O, Pu shares edges with 6 Na, and corners with 8 Na.", "Its band edges weren't searched for again with spin–orbit coupling, so its gap with that may be too wide."]}, "run_times": {"relaxation_and_ground_state": ["The learned potential PET-OMat, first guess at the structure, which DFT may not use (20 atoms): 10 s on 4 vCPUs (AMD EPYC).", "r²SCAN single point, 7 runs (20 atoms): from 21 s (36 k-points, light settings) to 58 s (36 k-points, spin-polarised) on 4 vCPUs (Intel Xeon), summing to 5.7 min.", "r²SCAN single point, 18 runs (spin-polarised): from 18 s (20 atoms, 36 k-points, light settings) to 3.0 min (40 atoms, 20 k-points, light settings) on 16 vCPUs, summing to 18 min.", "r²SCAN relaxation (20 atoms, 36 k-points, spin-polarised, 8 steps): 79 s on 16 vCPUs (Intel Xeon).", "r²SCAN single point with band energies, 3 runs (40 atoms, spin-polarised): from 65 s (18 k-points, bands at 13 k-points) to 2.7 min (80 k-points, bands at 78 k-points) on 16 vCPUs (Intel Xeon), summing to 6.3 min.", "r²SCAN+SOC single point with band energies (40 atoms, 18 k-points, bands at 13 k-points): 8.4 min on 16 vCPUs (Intel Xeon).", "Together these used 9.6 vCPU-hours."]}}